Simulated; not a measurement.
{"formula": "Rb4CaPu3O8", "space_group": "R-3m", "property": "orbital make-up of the electronic states", "method": {"name": "r²SCAN+U (U = 1 eV on Pu), with Löwdin's projections of the states", "program": "dft", "known_error": "We haven't tested it with a U on an f shell, and without a U another choice of orbitals often changes a share by 10 to 60% of itself, and typically moves a centre by 0.1 eV, or by 0.3 for an early metal's d and 0.7 for a metal's p."}, "notes": ["The DFT code projects the states on free atoms' orbitals, made orthogonal by Löwdin's method, and our own script averages over energy, so counts and shares are approximate.", "A shell's centre is the mean energy of the middle 80% of its filled states, over all its element's atoms, and its marks are the means around their 10% and 90% points. Its count includes its share of the bonds, so a formally empty shell has one too.", "What a shell has below the lowest energy that is counted, as in the 2s bands of N, O and F, is left out, so its count can be short.", "Energies are from the Fermi level, and states are counted down to −12 eV, or −17 for Rb 4p. A shell may have gaps between its marks, so its centre is a mean and needn't be a level. Weight in a distant band can pull a mark far out, and the centre too.", "The U lowers the filled states of the shell that it acts on and raises the empty ones, so these figures depend on its size.", "In reality the 5f states of Pu are much changed by spin–orbit coupling and by correlation, which are left out, so their figures are only a rough guide.", "Densities of states are of both spins, and are converged to about 5%, except beside narrow peaks and in dips. Those at the Fermi level are averaged over about 0.1 eV, so beside a steep edge they take in its tail.", "The empty d shell of Rb isn't projected on, though those of Ca, Sr and Ba are. So the other atoms' figures take in part of that weight, and can read up to about a fifth higher than they would beside one of those three.", "The rest of the states lies in shells that aren't named, such as most elements' outer s, or in no orbital, as between the atoms. Most metals' empty p shells aren't projected on, so their neighbours' counts and shares take in part of that weight.", "The empty d shell of Ca is projected on for the shares, and not for the counts.", "The d shells of Ca and Pu are wide enough to take in part of the neighbours' states, so their weight in the filled states and at the Fermi level can be too high.", "These states are calculated without spin–orbit coupling, which would split Rb 4p.", "The remaining notes are on the crystal's structure and ground state.", "r²SCAN+U can choose the wrong magnetic order, or give one to a crystal that really has none."], "caution": "The crystal's structure or ground state is in some doubt; see the notes after the results.", "values": {"filled_shells": {"Rb 4p": {"electrons_per_atom": 5.9, "centre_eV": -12.78, "lower_mark_eV": -13.4, "upper_mark_eV": -12.3}, "Pu 6d": {"electrons_per_atom": 1.3, "centre_eV": -4.44, "lower_mark_eV": -5.2, "upper_mark_eV": -3.2}, "Pu 5f": {"electrons_per_atom": 5.1, "centre_eV": -1.57, "lower_mark_eV": -3.8, "upper_mark_eV": -0.5}, "O 2p": {"electrons_per_atom": 4.9, "centre_eV": -3.9, "lower_mark_eV": -4.9, "upper_mark_eV": -3.0}}, "states_at_the_fermi_level_per_eV_per_atom": 0.28, "mean_states_per_eV_per_atom_in_ranges_from_the_fermi_level": {"−1.5 to 0 eV": 0.42, "−0.3 to 0 eV": 0.39, "0 to 0.3 eV": 0.2, "0 to 1.5 eV": 0.21}, "shares_at_the_fermi_level_percent": {"Pu 5f": 87, "O 2p": 8, "Pu 6d": 2, "the rest": 3}, "states_at_the_fermi_level_per_eV_per_atom_of_its_element": {"Ca 3d": 0.006, "Pu 6d": 0.034, "Pu 5f": 1.28, "O 2p": 0.045}}, "structure": {"cell": {"a": 7.165, "c": 19.487}, "sites": [["Rb", "3a", 0, 0, 0], ["Rb", "9e", 0.5, 0, 0], ["Ca", "3b", 0, 0, 0.5], ["Pu", "9d", 0.5, 0, 0.5], ["O", "6c", 0, 0, 0.2265], ["O", "18h", 0.1604, 0.8396, 0.1073]], "relaxed_in": "r²SCAN+U (U = 1 eV on Pu)", "starting_structure": "a calculated one from the Alexandria database"}, "ground_state": {"method": "r²SCAN+U", "program": "dft", "energy_above_hull_meV_per_atom": 0, "magnetic_order": "ferromagnetic", "kind_of_order_is_decided_in_this_method": false}, "notes_on_the_results": {"notes": ["Within 1.5 eV of the Fermi level the density of states, per eV and atom and averaged over about 0.1 eV, is highest (0.79) at −1.00 eV. It stays above half of that from −1.88 to −0.83 eV, which reaches beyond those 1.5 eV. Unaveraged, it is under 0.002, as in a gap or a very light band, from about +0.38 to +0.98 eV.", "The remaining notes are on the crystal's structure and ground state.", "The ground state's moments on plutonium are the spins alone, without the orbital moments that spin–orbit coupling brings. The real moments on plutonium, and their order, may be quite different, or they may vanish.", "The magnetic order is undecided, since the lowest states are too close to rank with confidence.", "An order of the f orbitals strains the crystal by up to 0.2%, which is averaged out in the structure that is given.", "The electrons with a U may settle in several states, and this is the lowest that a search found in this cell.", "The ground state's Fermi level lies about 0.3 eV above a gap of about 0.4 eV, with 2 electrons between them for every 16 atoms, and about 0.4 eV below a gap of about 0.6 eV, with 1 hole between them for every 16 atoms.", "The crystal comes out as a metal with its U, which suits insulators: a U favours moments, and an order of charges or orbitals that would open a gap can be missed.", "Spin–orbit coupling takes the ground state's density of states at the Fermi level from 0.28 to 0.38 per eV per atom."]}, "run_times": {"this_property": ["r²SCAN+U single point with density of states, 2 runs (16 atoms, 294 k-points, 1,690-point k-mesh for the density of states, spin-polarised): 3.6 to 7.3 min each on 16 vCPUs.", "Of these, the runs added for the analysis of the shells (methods run: r²SCAN+U) used 58 vCPU-minutes.", "Of these, the runs added for the analysis of the Fermi level (methods run: r²SCAN+U) used 1.9 vCPU-hours.", "A calculation may also rest on runs that weren't added for it."]}}